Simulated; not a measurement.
{"property": "formation energy and charge levels of a defect in a 2D semiconductor or insulator", "host": "monolayer ZrS₂ (1T)", "formula": "ZrS2", "defect": "Ti on a site of Zr", "symbol": "Ti_Zr", "series": ["Atoms on a site of Zr, in monolayer ZrS₂, with what is put in changing", "Monolayers with Ti on the site of a cation, with the host changing"], "method": "Plane-wave PAW DFT in our DFT code, on a free-standing monolayer that repeats only in its plane, with no symmetry and no vibrations. r²SCAN+rVV10 made 59 rough relaxations in a cell of 36 sites at one k-point, from different sites, remade bonds, random moves and net spins, and from the lowest neutral shapes among 120 relaxations in the learned potential PET-MAD and in another. r²SCAN+rVV10 relaxed the lowest few at each charge in the main cell of 108 sites at Γ, and HSE06, which has no dispersion here, relaxed the lowest few of those, and each charge's shape at the next. r²SCAN+rVV10 also tried HSE06's lowest. rev-vdW-DF2 relaxed only r²SCAN+rVV10's lowest, or failing that HSE06's. Each of these three functionals has its own lattice, which is held. Forces were brought under 0.025 eV/Å. The charges from −2 to +2 were tried. The screened hybrid is a single point on HSE06's structure. It is r²SCAN with a share of exact exchange that follows the sheet's calculated screening, from 9% at short range to 100% at long range. Spin–orbit coupling is only in the values that name it, which are single points with any moment along the normal. Each listed charge's lowest state in the main cell was tested by our DFT code's search for lower electronic states. A charged cell is corrected to a lone defect by our own form of the dielectric-slab correction (after Komsa and others, Phys. Rev. X 4, 031044), with r²SCAN+rVV10's static polarisabilities and the far atoms' potentials.", "lab_check_and_known_error": "This kind missed its lab check for levels, sites and ionisation energies, and passed it for the type of doping. The levels were measured by tunnelling in Mo and W dichalcogenides on substrates, while these sheets are free, and are themselves uncertain by 0.1 to 0.35 eV. With spin–orbit shifts added, HSE06's one-electron levels missed 21 measured depths by 0.30 eV on average (14% of the gap, against a mark of 10%), mostly by being shallower, and ordered 87% of clearly different pairs rightly. Its charge transition levels missed 12 by 0.29 eV (15%), the screened hybrid's by 0.27 (14%), and both ordered only 55% rightly. HSE06 had the measured type of doping in 24 of 26 cases, and the site, shape or spin in 10 of 14, some of them measured on thicker crystals, and two hosts' ionisation energies missed by 3% on average. Before doubtful measurements were set aside those were 25 of 29, 10 of 15 and, for three hosts, 6%. No formation energy was checked against a measurement. In r²SCAN+rVV10, and mostly in Mo and W dichalcogenides, a cell about twice as large moved formation energies and levels by 0.02 eV on average (under 1% of the mean energy or gap), though a shallow carrier's can move by 0.2. In that functional VASP repeated 49 formation energies to 0.02 eV on average (0.7% of their mean size), and 99 levels to under 0.01 eV (0.3% of the gap). In 59 cases from across this kind, a search with three times the starts found an HSE06 state that was over 0.1 eV lower (4% of a typical gap) at 10 of 195 charges, by up to 0.85 eV, though at none in a Mo or W dichalcogenide.", "definitions": "A defect counts as named while its guests stay near their sites and no other atom leaves its own by most of a bond. Other defects of the same atoms, such as swaps, weren't searched in full. Charge transition levels are thermodynamic, between the lowest shapes and spins found at each charge, and include the weakly screened energy of charging a sheet in vacuum. Of the band gaps, only the screened hybrid's and G₀W₀'s have that energy too, so a level just beyond another method's edge (a negative depth) can be inside a free sheet's gap. The screened hybrid's depths can be a few tenths of an eV too large, as its gap is mostly wider than G₀W₀'s and lacks spin–orbit coupling. A substrate or a dielectric would narrow the gap, and make donors and acceptors shallower. A carrier spreads over the cell if its mean weight on the outer half of the atoms is over 60% of that on all. A charge that is only such a carrier isn't counted, and a method that doesn't hold a charge has no value for its levels. A defect that is positive at mid-gap acts as a donor, and one that is negative as an acceptor, while a neutral one may still be a deep trap. There two charges are given where a level lies within 0.1 eV, and a neutral defect's spread carrier counts as given up. The screening length is 2π times the in-plane polarisability. One-electron levels are Kohn–Sham eigenvalues above that method's valence band, aligned by the far atoms with no charge correction. They're among the ten bands on either side of the last filled one, less those that spread over the cell. Without spin or spin–orbit coupling each holds two electrons. HSE06's solid reservoirs have r²SCAN+rVV10's cells, which are scaled to its own minimum unless they hold layers, chains or molecules. In a limit that is rich in one of the host's elements, the monolayer sets the other's, and no further compound is considered. A method in which the monolayer is unstable against its elements has no such limits. Heights count from the bent sheet, and nearest atoms are in Å from the defect's middle, with z along the normal. Moments are Hirshfeld's. A small v is a vacancy.", "notes": ["In HSE06 the level to the charge +1 lies well inside the valence band, and isn't listed.", "At the charge -2, HSE06 didn't hold a further electron at the defect.", "In HSE06 and the screened hybrid the charge +2 is stable over less than 0.15 eV, which is within the method's error."], "host_values": {"lattice_constants_Å": {"HSE06": [3.678], "r²SCAN+rVV10": [3.678], "rev-vdW-DF2": [3.664]}, "bonds_in_HSE06_Å": {"Zr–S": [2.56]}, "band_gap_eV": {"HSE06": 2.05, "screened hybrid": 2.86, "r²SCAN+rVV10": 1.54, "rev-vdW-DF2": 1.14, "r²SCAN+rVV10 with spin–orbit coupling": 1.49, "G₀W₀ from r²SCAN, on HSE06's structure": 2.77}, "valence_band_from_the_vacuum_eV": {"HSE06": -7.11, "screened hybrid": -7.51, "r²SCAN+rVV10": -6.8, "rev-vdW-DF2": -6.59, "r²SCAN+rVV10 with spin–orbit coupling": -6.76}, "static_screening_length_in_r²SCAN+rVV10_Å": 122.3, "carriers_trapped_by_the_perfect_sheet": {"about": "In the same cells and methods, the sheet with no defect was searched for a pair of holes or of electrons that traps itself, from joined atoms and broken bonds, and in HSE06 for a single carrier, from a few distortions. A positive depth means that they are lower trapped than in the band, and a negative one that the state is metastable. No barrier to trapping was calculated, and none of this was checked against a measurement.", "states": [{"carriers": "two holes", "structure_in_HSE06": "Of the host's atoms, these have drawn together: S–S from 3.68 to 2.08 Å. Of the host's atoms, these have drawn apart: S–Zr from 2.56 to 3.67 Å (×2). The sheet bends by 0.3 Å across the cell.", "transition": "(+2/0)", "above_the_valence_band_eV": {"HSE06": -0.04, "screened hybrid": 0.24, "r²SCAN+rVV10": -0.44}}]}, "formation_energy_eV_per_formula_unit": {"HSE06": -5.29, "r²SCAN+rVV10": -5.19, "rev-vdW-DF2": -4.7}}, "formation_energy_when_neutral_eV": {"from hcp Ti and hcp Zr": {"HSE06": 1.06, "r²SCAN+rVV10": 1.07, "rev-vdW-DF2": 0.95}, "on the two limits": "They are lower bounds, since a guest's own compounds with the host's elements may form first, which can raise them by several eV.", "Zr-rich, with Ti from hcp Ti": {"HSE06": 1.06, "r²SCAN+rVV10": 1.07, "rev-vdW-DF2": 0.95}, "S-rich, with Ti from hcp Ti": {"HSE06": -4.23, "r²SCAN+rVV10": -4.12, "rev-vdW-DF2": -3.75}}, "charge_with_the_Fermi_level_at_mid_gap": {"HSE06": "0", "screened hybrid": "0", "r²SCAN+rVV10": "0", "rev-vdW-DF2": "0"}, "charges_stable_within_the_gap": {"HSE06": [2, 0, -1], "screened hybrid": [2, 0, -1]}, "charge_transition_levels": [{"transition": "(+2/0)", "caution": "Some of these results are doubtful; see the notes after them.", "from_the_vacuum_eV": {"HSE06": -7.01, "screened hybrid": -7.11, "r²SCAN+rVV10": -7.09, "rev-vdW-DF2": -7.02, "r²SCAN+rVV10 with spin–orbit coupling": -7.09}, "above_the_valence_band_eV": {"HSE06": 0.1, "screened hybrid": 0.4, "r²SCAN+rVV10": -0.29, "rev-vdW-DF2": -0.42, "r²SCAN+rVV10 with spin–orbit coupling": -0.33}, "below_the_conduction_band_eV": {"HSE06": 1.95, "screened hybrid": 2.46, "r²SCAN+rVV10": 1.82, "rev-vdW-DF2": 1.56, "r²SCAN+rVV10 with spin–orbit coupling": 1.82}, "notes_on_the_results": {"caution": ["In HSE06 and the screened hybrid the perfect sheet's own level for trapped holes is deeper than this one or within 0.2 eV of it, so in this step the defect holds them little better, if at all. In HSE06 and the screened hybrid the two carriers come together (negative U), as no stable state was found at the charge +1."]}}, {"transition": "(0/-1)", "from_the_vacuum_eV": {"HSE06": -5.39, "screened hybrid": -5.35, "r²SCAN+rVV10": -5.25, "rev-vdW-DF2": -5.37, "r²SCAN+rVV10 with spin–orbit coupling": -5.25}, "above_the_valence_band_eV": {"HSE06": 1.71, "screened hybrid": 2.16, "r²SCAN+rVV10": 1.54, "rev-vdW-DF2": 1.23, "r²SCAN+rVV10 with spin–orbit coupling": 1.5}, "below_the_conduction_band_eV": {"HSE06": 0.34, "screened hybrid": 0.7, "r²SCAN+rVV10": -0.01, "rev-vdW-DF2": -0.09, "r²SCAN+rVV10 with spin–orbit coupling": -0.01}}], "agreement_of_the_methods": "HSE06, r²SCAN+rVV10 and rev-vdW-DF2 agree on the sign of the formation energy from the elements, and span 0.12 eV, or 11% of the largest. HSE06, screened hybrid, r²SCAN+rVV10 and rev-vdW-DF2 agree on its charge at mid-gap. From the vacuum, the 4 functionals' (+2/0) levels span 0.10 eV, or 5% of HSE06's gap. From the vacuum, the 4 functionals' (0/-1) levels span 0.14 eV, or 7% of HSE06's gap.", "states": [{"charge": 2, "method": "HSE06", "net_spin_μB": 0, "structure": "One Ti lies 0.53 Å sideways from a site of Zr, with 6 S at 2.25 (×2), 2.47 (×2) and 2.49 (×2) Å and 5 Zr at 3.34, 3.50 (×2) and 4.00 (×2) Å. Of the host's atoms, these have drawn together: S–S from 3.57 to 2.15 Å. The sheet bends by 0.2 Å across the cell.", "Bader_charges_e": ["Ti +1.88"], "one_electron_levels_in_the_gap_eV": {"HSE06": [], "r²SCAN+rVV10 with spin–orbit coupling": []}, "charge_correction_eV": 1.76, "nearest_atoms": ["Ti 0.00 0.00 0.00", "S -1.68 1.62 -0.86", "S -0.57 2.27 0.86", "S -0.24 -1.74 -1.41", "S 1.62 -0.66 1.42", "S 1.50 1.29 -1.48", "S -1.86 -0.65 1.49", "Zr 1.67 -2.90 0.00", "Zr 3.47 0.42 -0.15", "Zr -2.10 -2.79 0.15", "Zr 1.61 3.64 -0.38", "Zr -3.96 0.42 0.39"], "next_states_found": [{"higher_by_eV": {"HSE06": 0.04}, "net_spin_μB": 0, "structure": "One Ti lies 0.21 Å along the normal and 0.06 Å sideways from a site of Zr, with 6 S at 2.35 (×2), 2.45 (×3) and 2.47 Å and 6 Zr at 3.62 (×2), 3.79 (×2) and 3.91 (×2) Å. Of the host's atoms, these have drawn together: S–S from 3.68 to 2.06 Å. Of the host's atoms, these have drawn apart: S–Zr from 2.56 to 3.65 Å (×2). The sheet bends by 0.2 Å across the cell."}]}, {"charge": 0, "method": "HSE06", "net_spin_μB": 0, "structure": "One Ti lies on a site of Zr, with 6 S at 2.45 Å and 6 Zr at 3.64 Å.", "Bader_charges_e": ["Ti +1.96"], "one_electron_levels_in_the_gap_eV": {"HSE06": [], "r²SCAN+rVV10 with spin–orbit coupling": ["1.40 (×2): empty", "1.46 (×4): empty"]}, "nearest_atoms": ["Ti 0.00 0.00 0.00", "S 0.00 -2.01 -1.40", "S 0.00 2.02 1.39", "S -1.74 -1.00 1.39", "S 1.74 1.01 -1.40", "S 1.74 -1.00 1.40", "S -1.74 1.01 -1.40", "Zr -1.82 3.15 -0.01", "Zr 1.82 -3.15 0.00", "Zr 3.64 0.00 0.00", "Zr 1.82 3.15 0.00", "Zr -1.82 -3.15 0.00", "Zr -3.64 0.00 0.00"], "next_states_found": [{"higher_by_eV": {"HSE06": 3.01}, "net_spin_μB": 0, "structure": "One Ti lies 0.13 Å along the normal and 0.57 Å sideways from a site of Zr, with 6 S at 2.30, 2.32, 2.44, 2.50, 2.52 and 2.63 Å and 4 Zr at 3.18, 3.25, 3.50 and 3.89 Å. Of the host's atoms, these have drawn together: S–S from 3.57 to 2.14 Å. The sheet bends by 0.2 Å across the cell."}]}, {"charge": -1, "method": "HSE06", "net_spin_μB": 1, "structure": "One Ti lies on a site of Zr, with 6 S at 2.49 (×2) and 2.54 (×4) Å and 6 Zr at 3.57 (×2) and 3.62 (×4) Å.", "largest_moments_μB": ["Ti 0.82"], "Bader_charges_e": ["Ti +1.77"], "one_electron_levels_in_the_gap_eV": {"HSE06": ["0.77: up, filled, 65% on Ti, 26% on S, 9% on Zr"], "r²SCAN+rVV10 with spin–orbit coupling": ["1.26: filled"]}, "charge_correction_eV": 0.45, "nearest_atoms": ["Ti 0.00 0.00 0.00", "S -1.79 -1.04 1.38", "S 1.79 1.04 -1.38", "S 0.00 2.09 1.45", "S 1.81 -1.04 1.45", "S 0.00 -2.09 -1.45", "S -1.81 1.04 -1.45", "Zr 1.79 -3.10 0.00", "Zr -1.79 3.10 0.00", "Zr 3.62 -0.01 0.05", "Zr 1.81 3.14 0.05", "Zr -1.81 -3.14 -0.05", "Zr -3.62 0.00 -0.05"]}], "run_times": ["r²SCAN+rVV10 single point in our DFT code (36 atoms): 11 s on 4 vCPUs (AMD EPYC).", "r²SCAN+rVV10 rough relaxations of the search, up to eight in turn, in our DFT code, 14 runs (36 atoms): 31 to 975 s each on 4 vCPUs (AMD EPYC, Intel Xeon).", "relaxations with a learned potential, and not DFT (36 atoms): 11 s on one shared H100.", "relaxations with the learned potential PET-MAD, and not DFT (36 atoms): 72 s on 16 vCPUs (AMD EPYC).", "r²SCAN+rVV10 single point in our DFT code, 6 runs (108 atoms): 29 to 83 s each on 16 vCPUs (AMD EPYC, Intel Xeon).", "r²SCAN+rVV10 relaxation in our DFT code, 9 runs (108 atoms): 72 to 322 s each on 16 vCPUs (AMD EPYC, AMD EPYC 9755, Intel Xeon).", "HSE06 single point in our DFT code (108 atoms): 15 s on one H200.", "HSE06 relaxation in our DFT code, 4 runs (108 atoms): 179 to 1,166 s each on 16 vCPUs (Intel Xeon).", "HSE06 relaxation in our DFT code, 4 runs (108 atoms): 11 to 28 s each on one H200.", "HSE06 relaxation in our DFT code (108 atoms): 18 s on one H100.", "HSE06 search for a lower electronic state in our DFT code, 3 runs (108 atoms): 1,969 to 3,300 s each on 16 vCPUs (Intel Xeon).", "r²SCAN+rVV10 search for a lower electronic state in our DFT code, 5 runs (108 atoms): 117 to 452 s each on 16 vCPUs (AMD EPYC, Intel Xeon).", "screened hybrid single point in our DFT code (108 atoms): 24 s on one H100.", "screened hybrid single point with a search for a lower electronic state in our DFT code, 2 runs (108 atoms): 1,252 to 2,272 s each on 32 vCPUs (AMD EPYC, Intel Xeon).", "rev-vdW-DF2 single point in our DFT code (108 atoms): 21 s on 16 vCPUs (AMD EPYC).", "rev-vdW-DF2 relaxation with a search for a lower electronic state in our DFT code, 4 runs (108 atoms): 91 to 446 s each on 16 vCPUs (AMD EPYC, Intel Xeon).", "r²SCAN+rVV10 spin–orbit single point in our DFT code (108 atoms): 16 s on one H200.", "r²SCAN+rVV10 spin–orbit single point with a search for a lower electronic state in our DFT code, 2 runs (108 atoms): 260 to 301 s each on 32 vCPUs (AMD EPYC, Intel Xeon).", "HSE06 search for a lower electronic state in our DFT code, 2 runs (108 atoms): 31 to 42 s each on one H200.", "screened hybrid single point with a search for a lower electronic state in our DFT code, 2 runs (108 atoms): 35 to 110 s each on one H200.", "r²SCAN+rVV10 spin–orbit single point with a search for a lower electronic state in our DFT code, 2 runs (108 atoms): 15 to 28 s each on one H200."]}